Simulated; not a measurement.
{"formula": "PrZnSbO", "space_group": "P4/nmm", "property": "elastic stiffness", "method": {"name": "r²SCAN, from the stresses under strains of about 1% with the atoms relaxed, at 0 K", "program": "our DFT code", "known_error": "In our tests of r²SCAN on semiconductors and insulators without moments, the bulk modulus was typically 6% from the measured one (167 crystals), and the shear modulus 4%, mostly too high (57)."}, "notes": ["The constants are the independent ones, in Voigt's notation, with x along a and y in the plane of a and b.", "The first three moduli are a polycrystal's, as Hill's means of Reuss's and Voigt's bounds, and they give the sound speeds and the Debye temperature. The hydrostatic bulk modulus is a single crystal's, in the limit of zero pressure. The minimum conductivity is Cahill's estimate of what vibrations alone would carry in the same solid fully disordered, at high temperature, and isn't the crystal's.", "An elastically stable crystal can still have unstable vibrations.", "With 4f held in the core, any softening from those electrons' order or their response to a strain is left out. In our tests on 19 such crystals of trivalent lanthanides, eight of them elements, the bulk modulus was typically 4% from the measured one.", "The values leave out spin–orbit coupling.", "The remaining notes are on the crystal's structure and ground state.", "Pr is calculated as trivalent, with its 4f electrons held in the core, so their moment and levels are left out. Its PAW file is pslibrary's, regenerated with an added f projector that was set by agreement with VASP.", "Pr's filled 4f level can really lie above the anions' bands, and narrow the gap greatly.", "The ground state's band edges weren't searched for again with spin–orbit coupling, so its gap with that may be too wide. The ground state's two gaps alone don't show whether spin–orbit coupling has inverted the bands.", "With spin–orbit coupling a gap in r²SCAN is usually too narrow, unless the bands are inverted, so it needn't be nearer the real one than the gap without.", "The ground state's values with spin–orbit coupling are our DFT code's without it, plus the changes that VASP finds in r²SCAN, since our DFT code can't add it with our PAW files that hold 4f electrons in the core."], "caution": "The crystal's structure or ground state is in some doubt; see the notes after the results.", "values": {"bulk_modulus_GPa": 68.3, "shear_modulus_GPa": 27.6, "young_modulus_GPa": 73.1, "poisson_ratio": 0.32, "elastically_stable": true, "elastic_constants_GPa": {"C11": 156, "C12": 32.1, "C13": 40.6, "C33": 90.9, "C44": 14.8, "C66": 32.2}, "density_g_per_cm3": 6.75, "hydrostatic_bulk_modulus_GPa": 66.6, "bulk_modulus_bounds_GPa": [66.6, 70.0], "shear_modulus_bounds_GPa": [23.6, 31.7], "universal_anisotropy_index": 1.8, "bulk_over_shear_modulus": 2.47, "young_moduli_along_x_y_z_GPa": [137, 137, 73.4], "linear_compressibilities_along_x_y_z_per_TPa": [3.64, 3.64, 7.75], "longitudinal_sound_speed_km_per_s": 3.95, "transverse_sound_speed_km_per_s": 2.02, "mean_sound_speed_km_per_s": 2.27, "debye_temperature_K": 244, "minimum_lattice_thermal_conductivity_W_per_m_K": 0.58}, "structure": {"origin_choice": 2, "cell": {"a": 4.198, "c": 9.61}, "sites": [["Pr", "2c", 0.25, 0.25, 0.3811], ["Zn", "2a", 0.75, 0.25, 0], ["Sb", "2c", 0.25, 0.25, 0.821], ["O", "2b", 0.75, 0.25, 0.5]], "relaxed_in": "r²SCAN", "starting_structure": "a calculated one from the Materials Project"}, "ground_state": {"method": "r²SCAN", "program": "our DFT code", "energy_above_hull_meV_per_atom": 0, "magnetic_order_without_4f_moments": "none"}, "notes_on_the_results": {"notes": ["The remaining notes are on the crystal's structure and ground state.", "Without spin–orbit coupling, a narrow gap in r²SCAN of a compound of Sb, Te, Hg or Tl can be too wide as well as too narrow."]}, "run_times": {"this_property": ["Our DFT code, r²SCAN relaxation in a fixed cell for the elastic constants, 4 runs (8 atoms, 1,792 k-points): from 44 s (4 steps) to 3.7 min (6 steps) on 16 vCPUs, summing to 6.9 min.", "Our DFT code, r²SCAN relaxation in a fixed cell for the elastic constants (8 atoms, 1,792 k-points, 3 steps): 54 s on 4 vCPUs (AMD EPYC 9R45).", "Our DFT code, r²SCAN single point for the elastic constants (8 atoms, 1,792 k-points): 6 s on 16 vCPUs (AMD EPYC).", "Together these used 1.9 vCPU-hours."]}}